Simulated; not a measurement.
{"formula": "Ba3MgSi2O8", "space_group": "P-3", "property": "vacancy", "of": {"defect": "O vacancy", "charge": 0}, "method": {"name": "r²SCAN supercell, relaxed in a fixed cell", "program": "dft", "known_error": "In 25 pure metals the vacancy's energy was 0.3 eV from the measured one on average and up to 1.1 eV off, and O's in twelve oxides 0.8 eV and up to 1.9; no alloy or metallic compound was checked, and of magnetic compounds only two oxides, whose O vacancies were 0.3 and 0.9 eV too high."}, "notes": ["Only the neutral defect was calculated, though in a crystal with a gap a charged one may cost less.", "An element's sites are numbered in the order in which the structure lists them.", "The remaining notes are on the crystal's structure and ground state.", "The gap in r²SCAN is typically 20 to 30% too narrow, by our tests."], "caution": "Some of these results are doubtful; see the notes after them.", "values": {"formation_energy_with_its_atom_put_in_its_element_eV": null, "element_as": null, "change_of_net_moment_muB": null}, "structure": {"cell": {"a": 9.727, "c": 7.284}, "sites": [["Ba", "1a", 0, 0, 0], ["Ba", "2d", "1/3", "2/3", 0.0085], ["Ba", "6g", 0.0021, 0.3341, 0.6811], ["Mg", "1b", 0, 0, 0.5], ["Mg", "2d", "1/3", "2/3", 0.5178], ["Si", "6g", 0.0093, 0.3379, 0.2427], ["O", "6g", 0.0013, 0.8254, 0.6756], ["O", "6g", 0.0514, 0.3572, 0.0275], ["O", "6g", 0.1562, 0.6656, 0.701], ["O", "6g", 0.1558, 0.4903, 0.3513]], "relaxed_in": "r²SCAN", "starting_structure": "a calculated one from the Materials Project"}, "ground_state": {"method": "r²SCAN", "program": "dft", "energy_above_hull_meV_per_atom": 3, "magnetic_order": "none"}, "notes_on_the_results": {"notes": ["Its energy isn't settled. Of the 91 atoms over 5.0 Å away, it moves 12 by more than the 0.5 Å that is allowed. The largest such move is O's 0.76 Å, so the supercell may be too small for it, or the crystal unstable. In a supercell of 126 atoms that repeats every 12.2 Å, the calculation gave 5.85 eV for the vacancy on O2, against O₂ molecules. A lone vacancy's energy in this crystal may be very different, so nothing here counts as a value. A learned potential (PET-OMat) gave DFT its first guess."]}, "run_times": {"this_property": ["The learned potential PET-OMat, relaxations of a supercell with a vacancy (125 atoms, 4 defect positions): 4.4 min on 16 vCPUs (Intel Xeon).", "r²SCAN relaxation in a fixed cell, 9 runs (4 k-points): from 39 s (125 atoms, 7 steps) to 3.6 min (125 atoms, 14 steps) on 16 vCPUs, summing to 13 min.", "r²SCAN single point, 23 runs: from 9 s (42 atoms, 81 k-points) to 4.8 min (126 atoms, 3×3×3 k-mesh) on 16 vCPUs, summing to 27 min.", "r²SCAN single point (42 atoms, 12 k-points): 15 s on 4 vCPUs (Intel Xeon).", "Together these used 12 vCPU-hours.", "Its runs, timed or not, include those on the perfect crystal, but not any shared ones behind its element's energy."]}}